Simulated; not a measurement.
{"formula": "PbHgNpCl6", "space_group": "P-31c", "property": "electric field gradients and quadrupole couplings", "method": {"name": "r²SCAN+rVV10", "program": "dft", "known_error": "These runs use the DFT code's usual PAW data, as the ground state did."}, "notes": ["The gradients are for atoms at rest. Vzz is the tensor's principal value of largest size. A coupling is the size of eQVzz/h, for the isotope's tabulated quadrupole moment Q (Stone, IAEA, INDC(NDS)-0833, 2021).", "Spin–orbit coupling is left out, which can move the gradients at and beside Pb, Hg and Np. In our tests it moved some heavy elements' by next to nothing, and Bi's in Bi₂Se₃ by over half.", "We haven't compared a gradient at Pb and Hg with measurement, so the known error doesn't cover it.", "The gradients are those of the magnetic state, whose order, uneven filling of the orbitals or slight distortion can give a site a gradient or an asymmetry that the structure's symmetry forbids. Where it makes a site's atoms differ, the largest is given. An NQR line leaves out the hyperfine field of that order, which would split it.", "The remaining notes are on the crystal's structure and ground state.", "A partly filled 5f shell has several states in r²SCAN, and a calculation can end in one that is up to 0.1 eV per atom above the lowest, with another gap and another ranking of the magnetic orders.", "The ground state's moments on neptunium are the spins alone, without the orbital moments that spin–orbit coupling brings. The real moments on neptunium, and their order, may be quite different, or they may vanish.", "r²SCAN puts the filled 5f levels of neptunium too high and the empty ones too low, so the real gap may be much wider than r²SCAN's, as it was by 1.5 to 2 eV in our tests of three dioxides.", "r²SCAN+rVV10 can choose the wrong magnetic order, or give one to a crystal that really has none."], "caution": "Some of these results are doubtful; see the notes after them.", "values": {"sites": {"Pb": {"Vzz_1e21_V_per_m2": 3.87, "asymmetry": 0.0}, "Hg": {"Vzz_1e21_V_per_m2": 0.41, "asymmetry": 0.0, "Vzz_axis": "along c", "isotope": "201Hg", "quadrupole_coupling_size_MHz": 3.85, "highest_NQR_line_MHz": 1.92}, "Np": {"Vzz_1e21_V_per_m2": null}, "Cl": {"Vzz_1e21_V_per_m2": -4.84, "asymmetry": 0.8, "isotope": "35Cl", "quadrupole_coupling_size_MHz": 9.56, "highest_NQR_line_MHz": 5.27}}}, "structure": {"cell": {"a": 7.386, "c": 13.378}, "sites": [["Pb", "2c", "1/3", "2/3", 0.25], ["Hg", "2b", 0, 0, 0], ["Np", "2d", "2/3", "1/3", 0.25], ["Cl", "12i", 0.0274, 0.3972, 0.6365]], "relaxed_in": "r²SCAN+rVV10", "starting_structure": "a calculated one from the Alexandria database"}, "ground_state": {"method": "r²SCAN+rVV10", "program": "dft", "energy_above_hull_meV_per_atom": 178, "magnetic_order": "ferromagnetic", "kind_of_order_is_decided_in_this_method": false}, "notes_on_the_results": {"notes": ["In 10²¹ V/m², Vzz comes out as +0.22 (asymmetry 0.00) at Np. That isn't given as a value, since the f shell may be partly filled, and this calculation can't be relied on for which of its orbitals are filled.", "Where the asymmetry is near 1, Vzz's sign and axis say little.", "The remaining notes are on the crystal's structure and ground state.", "The crystal's relaxation moved far from the starting structure.", "The crystal's strongest bonds, judged by their lengths, formed layers before its relaxation, and now form a three-dimensional network.", "The magnetic order is undecided, since the lowest states are too close to rank with confidence. The spins lie 7.4 Å or more apart and hardly couple, so they would be paramagnetic at all but the lowest temperatures."]}, "run_times": {"this_property": ["r²SCAN+rVV10 single point with electric field gradients (18 atoms, 75 k-points, spin-polarised): 2.9 min on 4 vCPUs (Intel Xeon)."]}}